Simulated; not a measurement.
{"material": "Ti(0001) on YAlO₃(001) (orthorhombic perovskite structure)", "family": "metal films on ceramics with which they would react", "design": {"metal": "Ti(0001)", "substrate": "YAlO3(001)"}, "interface": "Ti(0001) on YAlO₃(001) (orthorhombic perovskite structure)", "metal_structure": "hcp", "model": "A clean film on a clean face, at 0 K. It is strained to a common cell with at least six of its atoms to a layer, and never to a smaller one or a multiple of that, even where the two lattices match, so it usually meets the face at many different sites. The work of adhesion is the work to part them, or twice the metal's surface energy if that is less. The contact angle follows from it by the Young–Dupré equation.", "method": "r²SCAN+rVV10 with PAW at 450 eV, in the DFT code. The learned potential PET-MAD searched for the face's reconstruction and the film's placing, and DFT relaxed the lowest that it found, with the ceramic's lower half held and the film's outer layers rigid. There is no dipole correction. Each material's crystal and surface energy, and an insulator's band edges, were calculated once beforehand, and aren't among this design's timed runs.", "check_against_measurements": {"summary": "This method failed its check. On 45 pairs that would react, changes in the work of adhesion were 1.3 J/m² from those of liquid drops, mostly read at second hand, where 0.45 was allowed and predicting none gives 0.94. Under half of the large changes had the right sign. The drops' works were divided by 0.78, for temperature. A real drop lies on the products of its reaction, while this film lies on the unreacted crystal. The angle was not scored, and the height and any barrier are unchecked.", "properties": {}}, "known_limit": "The work to part is the strained film's, while the metal's surface energy is the unstrained one. The contact angle, the cap on the work of adhesion and any interface energy therefore mix the two, and may be biased where the strain changes the film's area by over 5%, as it does in this cell. The size of that bias wasn't calculated.", "work_of_adhesion_J_per_m2": 2.66, "work_to_part_J_per_m2": 2.66, "work_to_part_before_sides_relax_J_per_m2": 3.97, "work_to_part_by_PET_MAD_J_per_m2": 2.41, "given_back_as_sides_relax_J_per_m2": {"film": 0.33, "ceramic": 0.98}, "contact_angle_degrees": 84, "metal_surface_energy_J_per_m2": 2.4, "ceramic_surface_energy_mean_of_both_faces_J_per_m2": 2.05, "first_layer_above_highest_ceramic_atom_angstrom": 1.56, "first_layer_to_nearest_ceramic_atom": {"Ti–O": {"least_angstrom": 2.02, "mean_angstrom": 2.27, "film_atoms": 10, "film_atoms_near_the_least": 9, "near_means_within_angstrom": 0.35}, "Ti–Y": {"least_angstrom": 3.0, "mean_angstrom": 3.34, "film_atoms": 10, "film_atoms_near_the_least": 5, "near_means_within_angstrom": 0.35}, "Ti–Al": {"least_angstrom": 2.69, "mean_angstrom": 3.4, "film_atoms": 10, "film_atoms_near_the_least": 5, "near_means_within_angstrom": 0.35}}, "in_the_top_angstrom_of_a_cell_of_the_bare_face": "3 O, 2 Y and 2 Al", "area_angstrom2": 78.2, "film_principal_strains": [0.0471, 0.0057], "angle_as_laid_between_film_shortest_in_plane_bond_and_face_shortest_repeat_degrees": 29.0, "k_mesh": [5, 2, 1], "electron_barrier_with_HSE06_edges_eV": 2.69, "ceramic_HSE06_gap_on_its_mesh_eV": 7.38, "barrier_range_over_the_middle_atoms_eV": 0.62, "barrier_definition": "The bulk's HSE06 conduction edge, lined up on the electrostatic potential at the slab's middle atoms, less the slab's r²SCAN+rVV10 Fermi level. The range is the span of those atoms' line-ups. That span is between single sites of a thin, relaxed slab, and isn't the mean's error. In 173 test designs the innermost atoms alone moved the mean by at most about 0.25 eV.", "bulk_HSE06_and_r2SCAN_edges_seconds_on_16_CPUs": 37, "crystals": ["YAlO₃ is indexed in Pnma, with a = 5.310 Å, b = 7.362 Å, c = 5.168 Å, as DFT relaxed it. It started from the Materials Project's entry mp-3792, which PET-MAD relaxed first."], "structure_relaxed_by_PET_MAD": {"cell_angstrom": [[5.31, 0.0, 0.0], [0.0, 14.724, 0.0], [0.0, 0.0, 29.301]], "elements": ["O", "O", "O", "O", "O", "O", "Y", "Y", "Al", "Al", "Al", "Al", "Y", "Y", "O", "O", "O", "O", "O", "O", "O", "O", "O", "O", "O", "O", "Y", "Y", "Al", "Al", "Al", "Al", "Y", "Y", "O", "O", "O", "O", "O", "O", "O", "O", "O", "O", "O", "O", "Y", "Y", "Al", "Al", "Al", "Al", "Y", "Y", "O", "O", "O", "O", "O", "O", "O", "O", "O", "O", "O", "O", "Y", "Y", "Al", "Al", "Al", "Al", "Y", "Y", "O", "O", "O", "O", "O", "O", "Ti", "Ti", "Ti", "Ti", "Ti", "Ti", "Ti", "Ti", "Ti", "Ti", "Ti", "Ti", "Ti", "Ti", "Ti", "Ti", "Ti", "Ti", "Ti", "Ti", "Ti", "Ti", "Ti", "Ti", "Ti", "Ti", "Ti", "Ti", "Ti", "Ti", "Ti", "Ti", "Ti", "Ti", "Ti", "Ti", "Ti", "Ti", "Ti", "Ti"], "positions_angstrom": [[4.372, 0.128, 5.5], [4.372, 7.49, 5.5], [4.372, 3.552, 5.5], [4.372, 10.914, 5.5], [2.663, 5.521, 6.019], [2.663, 12.883, 6.019], [0.112, 1.84, 6.329], [0.112, 9.202, 6.329], [2.821, 14.673, 6.464], [2.821, 7.311, 6.464], [2.821, 3.731, 6.464], [2.821, 11.093, 6.464], [5.104, 5.521, 6.278], [5.104, 12.883, 6.278], [2.458, 1.84, 6.543], [2.458, 9.202, 6.543], [1.14, 3.955, 7.418], [1.14, 11.317, 7.418], [1.14, 7.088, 7.418], [1.14, 14.45, 7.418], [3.743, 7.078, 8.01], [3.743, 14.44, 8.01], [3.744, 3.965, 8.01], [3.744, 11.327, 8.01], [5.176, 1.84, 8.546], [5.176, 9.202, 8.546], [2.369, 5.521, 8.914], [2.369, 12.883, 8.914], [0.015, 14.723, 8.976], [0.015, 7.361, 8.976], [0.015, 3.682, 8.976], [0.015, 11.044, 8.976], [2.898, 1.84, 9.026], [2.898, 9.202, 9.026], [0.138, 5.521, 9.398], [0.138, 12.884, 9.398], [1.557, 3.358, 10.051], [1.557, 10.72, 10.051], [1.557, 0.323, 10.051], [1.557, 7.685, 10.051], [4.24, 0.302, 10.544], [4.234, 7.664, 10.561], [4.234, 3.379, 10.561], [4.24, 10.74, 10.544], [2.787, 5.522, 11.162], [2.786, 12.884, 11.164], [0.277, 1.855, 11.482], [0.278, 9.188, 11.481], [2.667, 14.724, 11.552], [2.657, 7.327, 11.605], [2.657, 3.716, 11.605], [2.667, 11.044, 11.552], [5.064, 5.523, 11.626], [5.061, 12.884, 11.598], [2.554, 1.846, 11.95], [2.555, 9.198, 11.95], [1.087, 3.971, 12.678], [1.119, 11.355, 12.67], [1.087, 7.074, 12.677], [1.119, 14.413, 12.671], [3.758, 7.027, 13.212], [3.742, 14.417, 13.138], [3.758, 4.017, 13.213], [3.745, 11.353, 13.137], [5.165, 1.81, 13.742], [5.165, 9.234, 13.743], [2.55, 5.523, 14.513], [2.39, 12.885, 14.089], [-0.038, 14.717, 14.18], [0.014, 7.424, 14.177], [0.014, 3.621, 14.177], [-0.036, 11.051, 14.18], [2.811, 1.795, 14.141], [2.813, 9.251, 14.141], [0.235, 5.521, 14.864], [0.133, 12.884, 14.575], [1.584, 3.331, 15.309], [1.482, 10.736, 15.323], [1.482, 0.307, 15.326], [1.588, 7.711, 15.305], [5.537, 4.17, 16.786], [8.255, 3.019, 16.907], [5.535, 6.867, 16.781], [8.406, 5.522, 17.651], [5.388, 9.865, 16.758], [8.253, 8.028, 16.904], [5.116, 12.882, 16.558], [8.092, 11.297, 16.865], [5.387, 15.898, 16.756], [8.094, 14.467, 16.868], [6.261, 5.525, 19.183], [9.249, 3.874, 19.337], [6.521, 8.454, 19.057], [9.25, 7.172, 19.335], [6.334, 11.429, 19.044], [9.05, 9.938, 19.099], [6.332, 14.339, 19.047], [9.026, 12.885, 19.103], [6.521, 2.589, 19.061], [9.053, 15.836, 19.099], [5.445, 4.054, 21.488], [8.1, 2.582, 21.488], [5.445, 6.999, 21.488], [8.1, 5.526, 21.488], [5.445, 9.944, 21.488], [8.1, 8.471, 21.488], [5.445, 12.888, 21.488], [8.1, 11.416, 21.488], [5.445, 15.833, 21.488], [8.1, 14.361, 21.488], [6.33, 5.526, 23.801], [8.985, 4.054, 23.801], [6.33, 8.471, 23.801], [8.985, 6.999, 23.801], [6.33, 11.416, 23.801], [8.985, 9.944, 23.801], [6.33, 14.361, 23.801], [8.985, 12.888, 23.801], [6.33, 2.582, 23.801], [8.985, 15.833, 23.801]]}, "structure_relaxed_by_DFT": {"cell_angstrom": [[5.31, 0.0, 0.0], [0.0, 14.724, 0.0], [0.0, 0.0, 29.301]], "elements": ["O", "O", "O", "O", "O", "O", "Y", "Y", "Al", "Al", "Al", "Al", "Y", "Y", "O", "O", "O", "O", "O", "O", "O", "O", "O", "O", "O", "O", "Y", "Y", "Al", "Al", "Al", "Al", "Y", "Y", "O", "O", "O", "O", "O", "O", "O", "O", "O", "O", "O", "O", "Y", "Y", "Al", "Al", "Al", "Al", "Y", "Y", "O", "O", "O", "O", "O", "O", "O", "O", "O", "O", "O", "O", "Y", "Y", "Al", "Al", "Al", "Al", "Y", "Y", "O", "O", "O", "O", "O", "O", "Ti", "Ti", "Ti", "Ti", "Ti", "Ti", "Ti", "Ti", "Ti", "Ti", "Ti", "Ti", "Ti", "Ti", "Ti", "Ti", "Ti", "Ti", "Ti", "Ti", "Ti", "Ti", "Ti", "Ti", "Ti", "Ti", "Ti", "Ti", "Ti", "Ti", "Ti", "Ti", "Ti", "Ti", "Ti", "Ti", "Ti", "Ti", "Ti", "Ti"], "positions_angstrom": [[4.372, 0.128, 5.5], [4.372, 7.49, 5.5], [4.372, 3.552, 5.5], [4.372, 10.914, 5.5], [2.663, 5.521, 6.019], [2.663, 12.883, 6.019], [0.112, 1.84, 6.329], [0.112, 9.202, 6.329], [2.821, 14.673, 6.464], [2.821, 7.311, 6.464], [2.821, 3.731, 6.464], [2.821, 11.093, 6.464], [5.104, 5.521, 6.278], [5.104, 12.883, 6.278], [2.458, 1.84, 6.543], [2.458, 9.202, 6.543], [1.14, 3.955, 7.418], [1.14, 11.317, 7.418], [1.14, 7.088, 7.418], [1.14, 14.45, 7.418], [3.743, 7.078, 8.01], [3.743, 14.44, 8.01], [3.744, 3.965, 8.01], [3.744, 11.327, 8.01], [5.176, 1.84, 8.546], [5.176, 9.202, 8.546], [2.369, 5.521, 8.914], [2.369, 12.883, 8.914], [0.015, 14.723, 8.976], [0.015, 7.361, 8.976], [0.015, 3.682, 8.976], [0.015, 11.044, 8.976], [2.898, 1.84, 9.026], [2.898, 9.202, 9.026], [0.138, 5.521, 9.398], [0.138, 12.884, 9.398], [1.557, 3.358, 10.051], [1.557, 10.72, 10.051], [1.557, 0.323, 10.051], [1.557, 7.685, 10.051], [4.232, 0.313, 10.521], [4.224, 7.672, 10.536], [4.225, 3.37, 10.535], [4.232, 10.73, 10.522], [2.777, 5.521, 11.133], [2.782, 12.884, 11.143], [0.283, 1.855, 11.485], [0.282, 9.188, 11.483], [2.673, 14.728, 11.56], [2.655, 7.326, 11.61], [2.655, 3.716, 11.609], [2.672, 11.039, 11.56], [5.045, 5.52, 11.623], [5.058, 12.884, 11.613], [2.561, 1.848, 11.966], [2.559, 9.195, 11.966], [1.074, 3.959, 12.625], [1.126, 11.346, 12.642], [1.074, 7.077, 12.625], [1.127, 14.426, 12.643], [3.746, 7.014, 13.177], [3.763, 14.407, 13.106], [3.746, 4.029, 13.177], [3.763, 11.359, 13.107], [5.165, 1.818, 13.71], [5.168, 9.225, 13.707], [2.571, 5.522, 14.557], [2.428, 12.884, 14.111], [0.019, 14.726, 14.122], [0.042, 7.396, 14.1], [0.041, 3.647, 14.101], [0.02, 11.041, 14.121], [2.865, 1.811, 14.17], [2.866, 9.232, 14.171], [0.206, 5.521, 14.803], [0.163, 12.884, 14.544], [1.537, 3.329, 15.279], [1.492, 10.722, 15.314], [1.492, 0.321, 15.314], [1.538, 7.713, 15.278], [5.45, 4.118, 16.751], [8.151, 3.003, 16.925], [5.452, 6.927, 16.75], [8.45, 5.524, 17.536], [5.411, 9.901, 16.8], [8.153, 8.043, 16.924], [5.156, 12.884, 16.537], [8.045, 11.399, 16.868], [5.412, 15.871, 16.798], [8.046, 14.37, 16.868], [6.253, 5.522, 19.044], [9.201, 3.885, 19.265], [6.474, 8.424, 19.034], [9.201, 7.162, 19.265], [6.298, 11.47, 18.98], [8.971, 9.927, 19.035], [6.297, 14.301, 18.979], [9.058, 12.884, 19.058], [6.473, 2.621, 19.035], [8.972, 15.844, 19.033], [5.434, 4.051, 21.409], [8.089, 2.578, 21.409], [5.434, 6.995, 21.409], [8.089, 5.523, 21.409], [5.434, 9.94, 21.409], [8.089, 8.468, 21.409], [5.434, 12.885, 21.409], [8.089, 11.413, 21.409], [5.434, 15.83, 21.409], [8.089, 14.358, 21.409], [6.319, 5.523, 23.722], [8.974, 4.051, 23.722], [6.319, 8.468, 23.722], [8.974, 6.995, 23.722], [6.319, 11.413, 23.722], [8.974, 9.94, 23.722], [6.319, 14.358, 23.722], [8.974, 12.885, 23.722], [6.319, 2.578, 23.722], [8.974, 15.83, 23.722]]}, "notes_on_the_results": {"warnings": ["The ceramic's top, from which the height is taken, is at its highest O, and 0.26 Å above the bare face's. Of the atoms in its outer 1 Å, 5 of 6 O have risen by 0.22 to 0.26 Å, 1 of 4 Y has risen by 0.28 Å and 1 of 4 Y has sunk by 0.17 Å. The rest have kept their heights within 0.1 Å.", "By PET-MAD's energies of known phases, these two would react, by 0.15 eV an atom. This is their contact before any new phase has grown."]}, "run_times": ["search of a film's placings with PET-MAD (120 atoms): 71 s on 16 vCPUs (Intel Xeon).", "r²SCAN+rVV10 relaxation of a slab, 5 runs (40 to 120 atoms): 50 to 517 s each on 16 vCPUs (Intel Xeon).", "r²SCAN+rVV10 levels of a slab (120 atoms): 83 s on 16 vCPUs (Intel Xeon)."]}